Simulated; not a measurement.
{"formula": "Na3As", "space_group": "P6_3/mmc", "property": "point defect", "of": {"defect": "Na vacancy", "site": ["Na", "4f", "1/3", "2/3", 0.5808]}, "method": {"name": "HSE06 supercell at one k-point, with the atoms held where r²SCAN left them after a search in PBEsol, and corrected for its size", "program": "VASP 6.6.1, with our DFT code for the band gap and the permittivities, and pydefect 0.10.1 for the correction", "known_error": "This sort of defect wasn't checked systematically, but donors' levels deeper than 0.1 eV were 0.3 eV from measured ones on average, and anion vacancies' 0.5 eV; it binds localised holes less deeply than our study in r²SCAN, by up to 2 eV in the widest gaps."}, "notes": ["A shallow level's depth isn't the hybrid's own, since the model takes its mass and permittivity from the study in r²SCAN."], "structure": {"cell": {"a": 5.04, "c": 8.976}, "sites": [["Na", "2b", 0, 0, 0.25], ["Na", "4f", "1/3", "2/3", 0.5808], ["As", "2c", "1/3", "2/3", 0.25]], "relaxed_in": "r²SCAN", "starting_structure": "a calculated one from the Materials Project"}, "values": {"host_band_gap_eV": 0.74, "stable_charges": [0, -1], "further_charges_may_be_stable": true, "transition_levels": [{"charges": "0/-1", "above_valence_band_eV": 0.12, "below_conduction_band_eV": 0.62, "kind": "shallow acceptor"}]}, "ground_state": {"method": "r²SCAN", "program": "our DFT code", "energy_above_hull_meV_per_atom": 0, "magnetic_order": "none"}, "notes_on_the_results": {"notes": ["Charges from +1 to −1 were calculated, in a supercell of 48 atoms whose images lie 10.1 Å apart. There, at one mean-value k-point, away from Γ, VASP relaxed ten defect structures with PBEsol, and then, with r²SCAN, the best at each charge that the defect held. A relaxation stops, often at its first step in the second functional, once it is predicted to gain under 4 meV more in the first or 8 meV in the second, and that gain is counted. One that runs out of steps may have up to 50 meV left. The size correction (after Kumagai and Oba) uses a static permittivity of 12.2 to 13.4 by axis. Of two sites it is on the one that is lowest at a charge of −1, by 0.29 eV in PBEsol. Its other charges were started only there, and on another site its levels may differ.", "VASP then ran HSE06 on two of the defect's structures and on the perfect cell, with the atoms held. Those are the states that were stable in r²SCAN or might become so, and the hybrid hasn't tested any other charge. The valence-band top is the perfect cell's highest level, moved by r²SCAN's step from its k-point to the true top, and the gap of 0.7 eV is HSE06's by our DFT code.", "As the Fermi level rises through the gap, the defect's charge goes from 0 to −1. (0/−1) is shallow: no deeper state of its hole was found, and a hydrogen-like model with a calculated band mass of 1.5 free-electron masses binds it by roughly 0.12 eV. No positive state was found to be stable in the gap (but no starting structure put a second hole into the first one's distortion).", "Counting from the valence-band top, the study from r²SCAN's energies, in the same gap, has (0/−1) at 0.19 eV. That study's energy at a charge of 0 isn't plain r²SCAN's, whose self-interaction tends to spread a carrier. The trapped hole's energy is taken from its orbital, as calculated in the same structure without that carrier.", "At a charge of −1, its 4 nearest As (at first 2.97 to 3.28 Å away) move about 0.1 Å outwards, and its 7 nearest Na (at first 3.04 to 3.28 Å away) move by 0.1 to 0.6 Å inwards.", "The remaining notes are on the crystal's structure and ground state.", "At its size, the gap in r²SCAN is typically 20 to 40% too narrow, by our tests, and can be under half the real one."]}, "run_times": {"this_property": ["Our DFT code, r²SCAN single point (8 atoms, 75 k-points): 5 s on 4 vCPUs (Intel Xeon).", "Our DFT code, HSE06 single point with band energies (8 atoms, 81 k-points, bands at 1 k-point): 29 s on 16 vCPUs (Intel Xeon).", "Our DFT code, r²SCAN single point with band energies (8 atoms, 144 k-points, bands at 4 k-points): 8 s on 4 vCPUs (Intel Xeon).", "Our DFT code, r²SCAN DFPT Γ-point phonons, permittivity and Born charges with their ground state (8 atoms, 320 k-points, further k-points of its own for the field's response): 54 s on 16 vCPUs (Intel Xeon).", "pydefect, finite-size charge corrections, 14 runs: 1 to 2 s each on 4 vCPUs (AMD EPYC), summing to 27 s.", "Its runs, timed or not, include those on the perfect crystal, and the semilocal search for the defect's structures."]}}